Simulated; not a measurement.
{"formula": "CsLuMo2O8", "space_group": "P-3m1", "property": "spin–orbit splittings at the band edges", "method": {"name": "r²SCAN with spin–orbit coupling", "program": "dft", "known_error": "In our tests on 11 semiconductors with no atom heavier than tellurium, r²SCAN's split-off energies were typically 5% under the measured ones (in Carrier and Wei, arXiv:cond-mat/0403409), while its gaps are usually too narrow, and its spin splittings have had only one test against measurement (Sakano et al., arXiv:1205.3005)."}, "notes": ["The bands, and so the gap, were made self-consistent with spin–orbit coupling, with no atom moved.", "The crystal has an inversion, which with time reversal keeps every level twofold, so no band's spins are split.", "r²SCAN puts lutetium's filled 4f level too high, so it may form the valence top here or mix into it, where a real crystal's doesn't.", "The remaining notes are on the crystal's structure and ground state.", "In a wide-gap oxide of Ti, V, Nb, Ta, Mo or W, the gap in r²SCAN is typically 0 to 15% below the measured edge of absorption, by our tests."], "caution": "The crystal's structure or ground state is in some doubt; see the notes after the results.", "values": {"r²SCAN_gap_without_the_coupling_eV": 4.48, "r²SCAN_gap_with_the_coupling_eV": 4.26, "valence_top_at": "K", "conduction_bottom_at": "Γ", "valence_spin_splitting_meV": 0, "valence_spin_splitting_coefficient_α_eV_Å": 0, "conduction_spin_splitting_meV": 0, "conduction_spin_splitting_coefficient_α_eV_Å": 0}, "structure": {"cell": {"a": 5.954, "c": 8.151}, "sites": [["Cs", "1a", 0, 0, 0], ["Lu", "1b", 0, 0, 0.5], ["Mo", "2d", "1/3", "2/3", 0.2686], ["O", "2d", "1/3", "2/3", 0.0574], ["O", "6i", 0.1696, 0.8304, 0.3379]], "relaxed_in": "r²SCAN", "starting_structure": "a calculated one from the Materials Project"}, "ground_state": {"method": "r²SCAN", "program": "dft", "energy_above_hull_meV_per_atom": 8, "magnetic_order": "none"}, "notes_on_the_results": {"notes": ["Without the coupling, neither edge is a threefold level that lies clear of the other bands, so no split-off energy is given.", "The remaining notes are on the crystal's structure and ground state.", "The crystal lies 8 meV per atom above another structure of this formula, one built by analogy with a form of CsTmMo₂O₈, in space group P2/c."]}, "run_times": {"this_property": ["r²SCAN+SOC single point with band energies (12 atoms, 36 k-points, with a search for the band edges over many further k-points): 13 s on 16 vCPUs (Intel Xeon)."]}}